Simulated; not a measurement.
{"defect": "B in place of Si", "passivant": "H", "place": "0.2 Å into the Si₀.₇₅Ge₀.₂₅ from interface 1, strained Si₀.₇₅Ge₀.₂₅(001) under SiO₂", "stack": "SiO₂ on strained Si₀.₇₅Ge₀.₂₅(001)", "series": ["H beside B on the Si site of Si₀.₇₅Ge₀.₂₅ in a stack of SiO₂ on strained Si₀.₇₅Ge₀.₂₅(001), by its depth at interface 1, strained Si₀.₇₅Ge₀.₂₅(001) under SiO₂"], "model": "The clean cell has 208 atoms and is 10.9 × 10.9 Å in the plane. It repeats 18 Å of Si₀.₇₅Ge₀.₂₅ and 12 Å of amorphous SiO₂, with no vacuum. In the plane the Si₀.₇₅Ge₀.₂₅ has r²SCAN's lattice constant of Si (a = 5.444 Å). The alloy is ordered, but its atoms that bond to the film's anions are all Si, and so are those that bear H. Its band edges are those of a 16-atom cell of another order, which in r²SCAN lay within 0.06 eV (about 10% of the gap) of the mean of six random 64-atom ones. The film is one small, fully bonded network of about 2.2 g/cm³, which stands in for the glass. The channel's atoms with one, two and three bonds to O number 2, 5 and 2 at interface 1, and 2, 5 and 0 at interface 2. The cell has the bonds of a model of SiO₂ on Si(001). That is one of 48 networks that were annealed by switching bonds under a model of springs, with six H atoms on chosen sorts of site. The learned potential PET-MAD relaxed the lowest, and r²SCAN chose among eight for a low energy, a clean gap, a small field in the channel and a usual density. The cell was aged until 47 anneals and pushes with PET-MAD proposed nothing that r²SCAN put 0.01 eV lower. r²SCAN then relaxed its atoms and its period. A real interface has many local structures, and this is only one. The disorder of so small a cell leaves a built-in field of about 0.5 V/nm in the film, in HSE06, which shifts its levels with depth. The alloy's order has two planes of pure Si and two of half Ge in turn, which a trend with depth will follow. The three planes beside interface 2 have no Ge.", "method": "Plane-wave PAW DFT in our DFT code, with waves that fade out about a cutoff of 510 eV and end at 561, the one k-point (¼, ¼, ¼) and 0.01 eV of Gaussian smearing. The meta-GGA r²SCAN and the screened hybrid HSE06 each relaxed all the atoms, at a fixed lattice. The learned potential PET-MAD, which knows no charge, relaxed 52 starts of the bare defect and 74 with the passivant, and proposed their forms. Rough neutral single points, and then the relaxed states' orbitals, suggested which charges could be stable with the Fermi level between about -1.6 and 2.5 eV on HSE06's scale below. No charge past ±4 was tried, nor past ±2 in a cell that differs from the clean one only by an O atom or an added H. r²SCAN relaxed the likeliest forms, and any that were built by rule, with the charge +1, 0 or −1 when bare and +2, +1 or 0 with the passivant. In each charge that the bare defect or the passivated one held, it also relaxed any new form among the lowest two that another learned potential found from those forms and 32 or more distortions. For the bare and the passivated defect that search had two rounds, whose starts and forms are counted together, repeats included. The second had more and other distortions, and handed up to twice as many forms to r²SCAN. HSE06 relaxed the lowest of them, and further starts. Each charge's lowest state was then solved again with a free spin and a search for lower electronic states. A charge counts only if it stays at the defect, and its periodic images are removed by this study's own solution of Komsa and Pasquarello's model for layered dielectrics. The single points are only of the charges that HSE06 holds. So small a cell can't show a shallow level. A layer's band edges are calculated apart, in the same functional on a k-mesh, and lined up by the potential at its inner atoms. They are the bulk material's, and lack a thin layer's confinement, though a monolayer's are those of the lone sheet. A crystal's have r²SCAN's shift from spin–orbit coupling, which nothing else has, and a glass's lie in the tails of its bands. No energy has vibrations or temperature.", "known_errors": "Against 10 measured activation energies of H₂'s reaction with dangling bonds and of the H's loss, with zero-point terms, HSE06 was 0.35 eV off on average (16% of their size). That missed our marks, but beat predicting no change between like cases. The others' mean misses were: HISS 0.36 eV (17%), r²SCAN 0.39 eV (18%). At the Si and Ge of a channel, its barriers counted from H₂ in the gas were on average 0.33 eV too low (21%), and its energies to free an H atom 0.48 eV too high (18%). Some of the measured barriers count from H₂ dissolved in the oxide, which could move that first error by 0.1 eV (6%) either way. Those are all in Si, SiGe, SiC or SiO₂, and no other material's, passivant's or step's energy was checked. r²SCAN's anharmonic X–H stretches were on average 2.6% from 12 measured ones, some of them on free surfaces. That failed our check, as it did no better between like cases than predicting no change. Against 10 measured levels of dangling bonds at Si and SiC under SiO₂, HSE06 was 0.58 eV off on average (28% of the gap). That failed our check, as it did no better between like cases than predicting no change. On Si its +1/0 levels were on average 0.31 eV too low (28%), and its 0/−1 levels 0.13 eV too high (12%). On SiC those of a C adatom over a second-layer C, which may not be the measured centre, were 2.01 eV too high (62%). Against 46 measured levels of main-group defects in bulk crystals, placed in the middle of such stacks' channels, HSE06 gave a value for 43, and was 0.13 eV off on average (7% of the gap). That missed our marks, but beat predicting no change between like cases. Against 24 measured levels of transition metals placed likewise, HSE06 was 0.18 eV off on average (13% of the gap). That passed our check. Against 9 measured levels in insulators, which are less surely assigned, HSE06 gave a value for 7, and was 0.54 eV off on average (8% of the insulator's calculated gap), mostly too low. That missed our marks, but beat predicting no change between like cases. Against 36 measured valence offsets at insulators, HSE06 was 0.73 eV off on average (36% of their size), mostly too low. That missed our marks, but beat predicting no change between like cases. HSE06's isotropic hyperfine couplings were a median of 22% from 9 measured ones. That missed our marks, but beat predicting no change between like cases. A 4×4 k-mesh moved r²SCAN's formation energies of seven defects by up to 0.03 eV (about 1%) in a stack on Si that is 12 Å wide, and a Si vacancy's by 0.18 eV (about 5%) in one of 11 Å. The search for forms had one round unless the method says two, and it can miss a lower one, above all in a glass. After one round, a harder search put some charge over 0.1 eV lower in r²SCAN in 18 of 70 random defects, by 0.55 eV on average (19% of those formation energies) and up to 1.3. After two, a third round did so in 8 of 50 others, by 0.47 eV on average (23% of those formation energies) and up to 1.0. A state with fewer than two unpaired electrons had our DFT code's light search for lower electronic states, and its standard one lowered none of 180 such states. In 139 defects, VASP's r²SCAN levels on the same structures differed by 0.02 eV on average (0.8% of the first layer's HSE06 gap). In 73 cases drawn at random, a wider search from another seed found a passivated form over 0.1 eV lower in r²SCAN for 21, by up to 3.44 eV (74% of its binding energy). In 69 cases, VASP's r²SCAN binding energy on the same structures differed by 0.03 eV on average (0.5%).", "notes": ["The lone interstitial: In HSE06's charge +1 it brings the new bonds Si55–H209 and Ge61–H209. In HSE06's charge −1 it brings the new bond Si64–H209.", "Bare: In HSE06 these atoms have left their sites in the clean stack, by up to 3.7 Å: in charge +1 and 0, O107. The energies and levels of such a charge include that rearrangement.", "With the passivant: In HSE06 these atoms have left their sites in the clean stack, by up to 3.7 Å: in charge +2 and +1, O107. The energies and levels of such a charge include that rearrangement.", "With the passivant: At a level outside the gap of Si₀.₇₅Ge₀.₂₅, one of the two charges would in time give its carrier to those bands. It stays at the defect here, since this thin cell's gap is wider or its own atoms hold it."], "conventions": "Edges, levels and orbitals count from each functional's own valence edge of Si₀.₇₅Ge₀.₂₅, where that layer comes nearest to the bare defect, though a lone interstitial inside that layer counts from the edge at its own place. A built-in field makes that edge vary with depth, which moves any energy that changes the charge. A binding energy is what it takes to remove the passivant, and a reaction energy is negative where passivation gives energy off. An energy at an edge or at mid-gap has the Fermi level there in Si₀.₇₅Ge₀.₂₅, and each defect in its lowest held charge. Atoms keep their numbers in the clean stack, added ones follow those, and z runs across the layers. Each near atom is at its periodic image nearest the defect, so a bond may cross the cell's edge. An IAO charge is an atom's charge in our DFT code's intrinsic atomic orbitals.", "band_edges_eV": {"HSE06": {"Si₀.₇₅Ge₀.₂₅": {"valence": 0.0, "conduction": 0.91}, "amorphous SiO₂": {"valence": -3.75, "conduction": 3.72}}, "HISS": {"Si₀.₇₅Ge₀.₂₅": {"valence": 0.0, "conduction": 1.17}, "amorphous SiO₂": {"valence": -4.27, "conduction": 4.27}}, "TASK": {"Si₀.₇₅Ge₀.₂₅": {"valence": 0.0, "conduction": 0.84}, "amorphous SiO₂": {"valence": -3.57, "conduction": 4.92}}, "r²SCAN": {"Si₀.₇₅Ge₀.₂₅": {"valence": 0.0, "conduction": 0.57}, "amorphous SiO₂": {"valence": -3.15, "conduction": 3.21}}, "G₀W₀ from HSE06, in the bulk crystal, on HSE06's scale, with no like correction to the defect's levels": {"known_error": "G₀W₀'s edges aren't shown to be better than the hybrids'. It has no vertex terms or vibrations, its gap of Si is 1.41 eV, or 26% over the 1.12 measured at room temperature, and a start from r²SCAN made seven crystals' gaps 6 to 15% narrower.", "Si₀.₇₅Ge₀.₂₅": {"valence": -0.55, "conduction": 0.63}}}, "binding_energy_eV": {"against a free H atom": {"with both in charge +1": {"HSE06": 0.94, "HISS": 0.89, "r²SCAN": 1.04}, "with both in charge 0": {"HSE06": 2.81, "HISS": 2.96, "r²SCAN": 2.83}, "at the valence edge": {"HSE06": 2.24, "HISS": 2.22, "r²SCAN": 2.58}, "at mid-gap": {"HSE06": 2.7, "HISS": 2.8, "r²SCAN": 2.83}, "at the conduction edge": {"HSE06": 2.6, "HISS": 2.72, "r²SCAN": 2.75}}, "against interstitial H, as found at one place 8.3 Å into the Si₀.₇₅Ge₀.₂₅": {"at the valence edge, where HSE06 gives that the charge +1": {"HSE06": 1.08, "r²SCAN": 1.53}, "at mid-gap, where HSE06 gives that the charge −1": {"HSE06": 1.99, "r²SCAN": 2.0}, "at the conduction edge, where HSE06 gives that the charge −1": {"HSE06": 1.43, "r²SCAN": 1.63}}}, "reaction_energy_at_mid-gap_eV": {"exchanging atoms with H₂ molecules": {"HSE06": -0.43, "HISS": -0.54, "r²SCAN": -0.5}}, "effect on the gap of Si₀.₇₅Ge₀.₂₅": {"bare, it has a deep level in the gap; with the passivant, it is neutral across the gap": ["HSE06", "HISS", "TASK", "r²SCAN"]}, "lowest_held_charges_as_the_Fermi_level_rises_through_that_gap": {"bare": {"HSE06": ["+1", "0", "−1"], "HISS": ["+1", "0", "−1"], "TASK": ["+1", "0", "−1"], "r²SCAN": ["+1", "0", "−1"]}, "passivated": {"HSE06": ["0"], "HISS": ["0"], "TASK": ["0"], "r²SCAN": ["0"]}}, "charge_transition_levels_eV": {"bare": {"+1/0": {"HSE06": 0.57, "HISS": 0.74, "TASK": 0.19, "r²SCAN": 0.25}, "0/−1": {"HSE06": 0.7, "HISS": 0.93, "TASK": 0.55, "r²SCAN": 0.49}}, "passivated": {"+2/+1, which are never the lowest together in HSE06": {"HSE06": 0.03, "r²SCAN": -0.28}, "+2/0": {"HSE06": -0.63, "HISS": -0.57, "TASK": -1.2, "r²SCAN": -0.91}, "+1/0, which are never the lowest together in HSE06": {"HSE06": -1.3, "HISS": -1.33, "TASK": -2.03, "r²SCAN": -1.54}}}, "agreement_of_the_functionals": {"spread_of_the_binding_energy_at_mid-gap": "0.13 eV, or 5% of HSE06's binding energy", "all_give_the_reaction_with_the_elements_one_sign": true}, "bare_at_mid-gap_in_HSE06": [{"charge": "+1", "net_spin_moment_mu_B": 0, "atoms": [{"atom": "B209", "bonds_angstrom": {"O144": 1.343, "O196": 1.344, "O107": 1.455}, "bond_angles_degrees": [116.1, 116.7, 127.2], "iao_charge": 0.67}, {"atom": "Si97", "bonds_angstrom": {"O197": 1.618, "O108": 1.633, "Si102": 2.367, "Si89": 2.404}, "bond_angles_degrees": [106.3, 106.9, 109.2, 110.4, 110.6, 113.4], "iao_charge": 1.07, "iao_charge_in_the_clean_stack": 1.44}, {"atom": "O107", "bonds_angstrom": {"B209": 1.455, "Si89": 1.846, "Si96": 1.868}, "bond_angles_degrees": [107.0, 114.4, 136.6], "iao_charge": -0.65, "iao_charge_in_the_clean_stack": -0.92}], "new_bonds_angstrom": {"Si89–Si97": 2.4, "Si96–O107": 1.87, "O107–B209": 1.46, "O144–B209": 1.34, "O196–B209": 1.34}, "broken_bonds_angstrom": {"Si97–O107": 3.55}, "largest_move_of_a_host_atom_angstrom": {"within 5 Å": 3.26, "beyond": 0.2}, "included_correction_for_periodic_images_eV": 0.05}], "passivated_in_HSE06": [{"charge": "+2", "net_spin_moment_mu_B": 0, "atoms": [{"atom": "B209", "bonds_angstrom": {"O196": 1.341, "O144": 1.37, "O107": 1.438}, "bond_angles_degrees": [117.7, 117.9, 124.2], "iao_charge": 0.67}, {"atom": "H210", "bonds_angstrom": {"O174": 0.991}, "iao_charge": 0.42}, {"atom": "Si97", "bonds_angstrom": {"O197": 1.624, "O108": 1.633, "Si102": 2.363, "Si89": 2.393}, "bond_angles_degrees": [106.0, 107.1, 107.7, 110.8, 111.0, 114.2], "iao_charge": 1.07, "iao_charge_in_the_clean_stack": 1.44}, {"atom": "O107", "bonds_angstrom": {"B209": 1.438, "Si89": 1.863, "Si96": 1.887}, "bond_angles_degrees": [106.4, 118.6, 134.2], "iao_charge": -0.64, "iao_charge_in_the_clean_stack": -0.92}], "new_bonds_angstrom": {"Si89–Si97": 2.39, "Si96–O107": 1.89, "O107–B209": 1.44, "O144–B209": 1.37, "O174–H210": 0.99, "O196–B209": 1.34}, "broken_bonds_angstrom": {"Si97–O107": 3.52}, "largest_move_of_a_host_atom_angstrom": {"within 5 Å": 3.26, "beyond": 0.23}, "included_correction_for_periodic_images_eV": 0.3}, {"charge": "+1", "net_spin_moment_mu_B": 1, "atoms": [{"atom": "B209", "bonds_angstrom": {"O107": 1.334, "O196": 1.338, "O144": 1.451}, "bond_angles_degrees": [114.4, 119.0, 126.6], "iao_charge": 0.7}, {"atom": "H210", "bonds_angstrom": {"O144": 0.996}, "iao_charge": 0.42}, {"atom": "Si89", "bonds_angstrom": {"Si86": 2.284, "Si83": 2.304, "Si97": 2.305}, "bond_angles_degrees": [103.6, 113.4, 136.4], "iao_charge": -0.12, "iao_charge_in_the_clean_stack": 0.47}, {"atom": "O107", "bonds_angstrom": {"B209": 1.334, "Si96": 1.693}, "bond_angles_degrees": [128.4], "iao_charge": -0.67, "iao_charge_in_the_clean_stack": -0.92}, {"atom": "Si97", "bonds_angstrom": {"O108": 1.636, "O197": 1.639, "Si89": 2.305, "Si102": 2.363}, "bond_angles_degrees": [106.2, 107.9, 108.1, 110.7, 111.7, 112.2], "iao_charge": 1.05, "iao_charge_in_the_clean_stack": 1.44}], "new_bonds_angstrom": {"Si89–Si97": 2.3, "Si96–O107": 1.69, "O107–B209": 1.33, "O144–B209": 1.45, "O144–H210": 1.0, "O196–B209": 1.34}, "broken_bonds_angstrom": {"Si89–O107": 2.86, "Si97–O107": 4.09}, "largest_move_of_a_host_atom_angstrom": {"within 5 Å": 3.71, "beyond": 0.52}, "hirshfeld_spins": {"Si89": 0.5}, "hyperfine_couplings_MHz": [{"atom": "Si89", "isotope": "Si-29", "isotropic": -122.8, "principal_values": [-263.5, -53.3, -51.5]}, {"atom": "O107", "isotope": "O-17", "isotropic": -60.8, "principal_values": [-68.4, -57.1, -57.0]}, {"atom": "Si73", "isotope": "Si-29", "isotropic": -49.8, "principal_values": [-56.6, -47.0, -45.7]}, {"atom": "Si97", "isotope": "Si-29", "isotropic": 25.4, "principal_values": [19.2, 25.4, 31.7]}], "included_correction_for_periodic_images_eV": 0.1}, {"charge": "0", "net_spin_moment_mu_B": 0, "atoms": [{"atom": "B209", "bonds_angstrom": {"O196": 1.367, "O144": 1.374, "Ge103": 2.078}, "bond_angles_degrees": [113.5, 122.1, 124.3], "iao_charge": 0.39}, {"atom": "H210", "bonds_angstrom": {"Si89": 1.494}, "iao_charge": -0.15}, {"atom": "Ge95", "bonds_angstrom": {"Si84": 2.376, "Si85": 2.392, "Si98": 2.399, "Si96": 2.451}, "bond_angles_degrees": [94.6, 102.8, 103.6, 106.1, 113.0, 136.0], "iao_charge": -0.21}, {"atom": "Ge103", "bonds_angstrom": {"B209": 2.078, "Si105": 2.344, "Si96": 2.399, "Si125": 2.401}, "bond_angles_degrees": [101.1, 107.6, 107.6, 109.6, 115.0, 115.1], "iao_charge": -0.25, "iao_charge_in_the_clean_stack": -0.24}], "new_bonds_angstrom": {"Si89–H210": 1.49, "Ge95–Si96": 2.45, "Ge103–B209": 2.08, "O144–B209": 1.37, "O196–B209": 1.37}, "broken_bonds_angstrom": {"Ge95–Ge103": 3.7}, "largest_move_of_a_host_atom_angstrom": {"within 5 Å": 1.05, "beyond": 0.41}, "included_correction_for_periodic_images_eV": 0.0, "near_atoms_angstrom": {"B209": [-0.54, 0.01, 1.16], "H210": [0.54, -0.01, -1.16], "O196": [0.72, -0.38, 1.53], "O144": [-0.85, 1.31, 0.87], "Si89": [1.53, 1.02, -1.6], "Ge103": [-1.87, -1.58, 0.98], "O107": [2.2, 1.75, -0.31], "Si96": [-1.67, -2.08, -1.36], "Si101": [-1.89, 2.44, 0.22], "Si131": [1.46, -1.73, 2.15], "Si87": [-2.43, -0.17, -2.59], "O191": [0.48, -3.04, 2.23], "Si88": [0.28, -2.89, -2.52], "Si86": [0.36, 2.56, -2.86], "Si83": [3.09, -0.15, -2.81], "Si125": [-1.13, -3.32, 2.46], "Si78": [-1.05, 1.13, -4.04], "Si105": [-3.98, -0.82, 1.66], "O174": [-3.66, 0.6, 2.43], "Si75": [1.61, -1.52, -4.0], "Ge95": [-3.4, -3.81, -1.54], "Si85": [-2.29, 5.28, -2.67], "Si84": [-5.06, -2.76, -2.88], "Si98": [-4.98, -4.85, -0.06]}}], "hydrogen's_vibrations_in_r²SCAN": {"charge": "0", "stretches_with_only_that_bond's_atoms_moving_per_cm": [{"bond": "Si89–H210", "length_angstrom": 1.493, "with_H": {"harmonic": 2135, "anharmonic_fundamental": 2057}, "with_D": {"harmonic": 1536, "anharmonic_fundamental": 1496}}], "harmonic_modes_of_its_H_with_all_other_atoms_held_per_cm": [649, 809, 2103], "their_zero_point_energy_eV": {"H": 0.221, "D": 0.156}}, "higher_forms_with_the_passivant": {"charge +2": {"r²SCAN": [{"eV_higher": 0.08, "net_spin_moment_mu_B": 0, "new_bonds_angstrom": {"Si89–Si97": 2.4, "Si96–O107": 1.93, "O107–B209": 1.41, "O144–B209": 1.43, "O144–H210": 1.01, "O196–B209": 1.32}, "broken_bonds_angstrom": {"Si97–O107": 3.53}}, {"eV_higher": 0.15, "net_spin_moment_mu_B": 0, "new_bonds_angstrom": {"Si89–Si97": 2.39, "Si96–O107": 1.98, "O107–B209": 1.41, "O144–B209": 1.43, "O144–H210": 1.02, "O196–B209": 1.33}, "broken_bonds_angstrom": {"Si97–O107": 3.48}}, {"eV_higher": 0.22, "net_spin_moment_mu_B": 0, "new_bonds_angstrom": {"Si89–H210": 1.81, "Ge95–Si96": 2.66, "O144–B209": 1.33, "O196–B209": 1.33, "B209–H210": 1.31}}, {"eV_higher": 0.34, "net_spin_moment_mu_B": 0, "new_bonds_angstrom": {"Si89–Si97": 2.37, "O107–B209": 1.46, "O107–H210": 0.98, "O144–B209": 1.33, "O196–B209": 1.35}, "broken_bonds_angstrom": {"Si97–O107": 3.22}}, {"eV_higher": 0.45, "net_spin_moment_mu_B": 0, "new_bonds_angstrom": {"Si89–Si97": 2.39, "Si96–O107": 1.89, "O107–B209": 1.46, "O144–B209": 1.35, "O196–B209": 1.35, "O197–H210": 0.98}, "broken_bonds_angstrom": {"Si97–O107": 3.54}}, {"eV_higher": 0.6, "net_spin_moment_mu_B": 0, "new_bonds_angstrom": {"Si89–Si97": 2.4, "Si96–O107": 1.96, "O107–B209": 1.4, "O144–B209": 1.32, "O196–B209": 1.45, "O196–H210": 1.01}, "broken_bonds_angstrom": {"Si97–O107": 3.55}}]}, "charge +1": {"r²SCAN": [{"eV_higher": 0.2, "net_spin_moment_mu_B": 1, "new_bonds_angstrom": {"Si89–Si97": 2.3, "Si96–O107": 1.68, "O107–B209": 1.37, "O144–B209": 1.4, "O174–H210": 1.01, "O196–B209": 1.36}, "broken_bonds_angstrom": {"Si89–O107": 2.78, "Si97–O107": 4.02}}, {"eV_higher": 0.24, "net_spin_moment_mu_B": 1, "new_bonds_angstrom": {"Si89–Si97": 2.33, "Si96–O107": 1.8, "O107–B209": 1.46, "O107–H210": 1.03, "O144–B209": 1.34, "O196–B209": 1.34}, "broken_bonds_angstrom": {"Si89–O107": 2.99, "Si97–O107": 4.16}}, {"eV_higher": 0.42, "net_spin_moment_mu_B": 1, "new_bonds_angstrom": {"Si89–Si97": 2.28, "Si96–O107": 1.67, "O107–B209": 1.36, "O144–B209": 1.36, "O196–B209": 1.39, "O197–H210": 0.98}, "broken_bonds_angstrom": {"Si89–O107": 2.79, "Si97–O107": 4.16}}]}, "charge 0": {"HSE06": [{"eV_higher": 0.09, "net_spin_moment_mu_B": 0, "new_bonds_angstrom": {"Si89–Si97": 2.34, "Si96–H210": 1.46, "O107–B209": 1.36, "O144–B209": 1.38, "O196–B209": 1.38}, "broken_bonds_angstrom": {"Si97–O107": 2.9}}], "r²SCAN": [{"eV_higher": 0.09, "net_spin_moment_mu_B": 0, "new_bonds_angstrom": {"Si89–Si97": 2.34, "Si96–H210": 1.46, "O107–B209": 1.36, "O144–B209": 1.38, "O196–B209": 1.38}, "broken_bonds_angstrom": {"Si97–O107": 2.9}}, {"eV_higher": 0.2, "net_spin_moment_mu_B": 0, "new_bonds_angstrom": {"Si89–H210": 1.49, "Si96–B209": 2.05, "O144–B209": 1.38, "O196–B209": 1.37}}, {"eV_higher": 0.56, "net_spin_moment_mu_B": 0, "new_bonds_angstrom": {"Si89–B209": 2.1, "Si96–H210": 1.51, "O144–B209": 1.39, "O196–B209": 1.39}}, {"eV_higher": 0.87, "net_spin_moment_mu_B": 0, "new_bonds_angstrom": {"Si86–O107": 1.65, "Si89–Si97": 2.34, "Si89–H210": 1.48, "Si96–B209": 2.05, "O144–B209": 1.38, "O196–B209": 1.38}, "broken_bonds_angstrom": {"Si86–Si89": 3.03, "Si97–O107": 3.1}}, {"eV_higher": 0.98, "net_spin_moment_mu_B": 0, "new_bonds_angstrom": {"Si89–B209": 2.03, "Si96–B209": 2.02, "O144–H210": 0.97, "O196–B209": 1.37}}, {"eV_higher": 1.05, "net_spin_moment_mu_B": 0, "new_bonds_angstrom": {"Si89–Si97": 2.31, "Si89–B209": 2.05, "Si96–O107": 1.63, "O107–B209": 1.34, "O144–H210": 0.97, "O196–B209": 1.38}, "broken_bonds_angstrom": {"Si89–O107": 2.79, "Si97–O107": 4.62}}, {"eV_higher": 1.26, "net_spin_moment_mu_B": 0, "new_bonds_angstrom": {"Si89–B209": 2.03, "Si96–B209": 2.02, "O144–B209": 1.38, "O196–H210": 0.97}}, {"eV_higher": 1.65, "net_spin_moment_mu_B": 0, "new_bonds_angstrom": {"Si89–B209": 2.09, "Si96–B209": 2.12, "O107–H210": 0.99, "O144–B209": 1.47, "O196–B209": 1.45}}, {"eV_higher": 1.93, "net_spin_moment_mu_B": 0, "new_bonds_angstrom": {"Si89–B209": 2.09, "Si96–B209": 2.09, "O144–B209": 1.48, "O196–B209": 1.51, "O197–H210": 1.0}}]}}, "run_times": ["r²SCAN relaxation in our DFT code, 25 runs (208 to 209 atoms): 37 to 507 s each on 16 vCPUs (AMD EPYC, AMD EPYC 9755, AMD EPYC 9R45, Intel Xeon, Intel Xeon 6975P-C, Intel Xeon Platinum 8488C).", "search of the defect's forms with the learned potential PET-MAD, 6 runs (208 to 209 atoms): 178 to 477 s each on 16 vCPUs (AMD EPYC, Intel Xeon).", "r²SCAN single point with a search for lower states in our DFT code, 4 runs (208 to 209 atoms): 89 to 239 s each on 16 vCPUs (AMD EPYC, AMD EPYC 9R45, Intel Xeon 6975P-C).", "r²SCAN rough single points on the proposed forms in our DFT code, 16 runs (208 to 209 atoms): 31 to 177 s each on 16 vCPUs (AMD EPYC, AMD EPYC 9755, Intel Xeon, Intel Xeon 6975P-C).", "r²SCAN relaxation in our DFT code, 59 runs (208 to 209 atoms): 11 to 31 s each on one H100.", "relaxations with a learned potential, and not DFT, 17 runs (208 to 209 atoms): 5 to 15 s each on one shared H100.", "r²SCAN single point with a search for lower states in our DFT code, 9 runs (208 to 209 atoms): 11 to 12 s each on one H100.", "HSE06 relaxation in our DFT code, 8 runs (208 to 209 atoms): 219 to 1,357 s each on 16 vCPUs (AMD EPYC, AMD EPYC 9755, AMD EPYC 9R45, Intel Xeon, Intel Xeon 6975P-C).", "HSE06 single point with a search for lower states in our DFT code, 7 runs (208 to 209 atoms): 30 to 35 s each on one H100.", "HSE06 relaxation in our DFT code, 10 runs (208 to 209 atoms): 14 to 28 s each on one H100.", "HISS single point with a search for lower states in our DFT code, 6 runs (208 to 209 atoms): 44 to 47 s each on one H100.", "HISS single point with a search for lower states in our DFT code (208 atoms): 58 s on one H200.", "TASK single point with a search for lower states in our DFT code, 6 runs (208 to 209 atoms): 11 to 13 s each on one H100.", "TASK single point with a search for lower states in our DFT code (208 atoms): 91 s on 16 vCPUs (AMD EPYC).", "r²SCAN displacements of hydrogen in our DFT code (209 atoms): 494 s on 16 vCPUs (AMD EPYC 9755).", "HSE06 single point with a search for lower states in our DFT code, 3 runs (209 atoms): 539 to 1,024 s each on 32 vCPUs (AMD EPYC 9755, Intel Xeon)."]}